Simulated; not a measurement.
{"formula": "Ac2SnAt2", "space_group": "R-3m", "property": "relaxed structure and formation energy", "method": {"name": "r²SCAN+rVV10", "program": "our DFT code", "known_error": "On layered crystals in our tests, it missed measured formation enthalpies by 0.08 eV per atom and volumes by 1.9% on average."}, "notes": ["A learned potential took the relaxation's first steps, and DFT finished it. No distortion of lower symmetry was looked for, except any that an order of spins or orbitals brings, so the crystal may be unstable against one.", "The values with spin–orbit coupling rest on a further run, with no atom moved. All the others leave it out. In our tests on six compounds, our DFT code and VASP differed by 0.01 eV per atom on average in the coupling's effect on the formation energy.", "The hull is built from a list of measured and predicted phases of these elements, in the same method. Most of those were relaxed by a learned potential and then loosely by DFT, which in a few left the potential's cell as it was.", "Our list of phases has no other structure of this formula, so none was compared.", "Nearly all the compounds of At from which the hull is built are copies of like elements' compounds, so a missing competing phase is likelier than usual.", "Spin–orbit coupling, left out unless a result names it, is strong in At. In our r²SCAN tests it raised four astatides' formation energies by 0.2 eV per At atom, lowered KAtF₄'s by as much, and narrowed the astatides' gaps by up to 0.9 eV.", "Its two gaps alone don't show whether spin–orbit coupling has inverted the bands.", "With spin–orbit coupling a gap in r²SCAN+rVV10 is usually too narrow, unless the bands are inverted, so it needn't be nearer the real one than the gap without."], "caution": "Some of these results are doubtful; see the notes after them.", "structure": {"cell": {"a": 4.829, "c": 33.843}, "sites": [["Ac", "6c", 0, 0, 0.3874], ["Sn", "3a", 0, 0, 0], ["At", "6c", 0, 0, 0.2156]], "relaxed_in": "r²SCAN+rVV10", "before_relaxation": {"source": "a guess, made by putting other elements into another crystal's structure, with its cell estimated from like compounds, by learned potentials and a fit to DFT's volumes", "space_group": "R-3m", "cell": {"a": 4.896, "c": 35.247}, "sites": [["Ac", "6c", 0, 0, 0.3852], ["Sn", "3a", 0, 0, 0], ["At", "6c", 0, 0, 0.2175]]}}, "values": {"formation_energy_eV_per_atom": -1.268, "energy_above_hull_meV_per_atom": 0, "band_gap_eV": 0.58, "gap_is_direct": false, "least_direct_gap_eV": 0.66, "density_g_per_cm3": 7.24, "volume_Å3_per_atom": 45.57, "magnetic_order": "none", "formation_energy_with_spin_orbit_eV_per_atom": -1.189, "band_gap_with_spin_orbit_eV": 0.36, "least_direct_gap_with_spin_orbit_eV": 0.54, "dimensions_of_bonding": 2, "is_polar": false, "nearest_neighbours_Å": {"Ac–Sn": 3.33, "Ac–At": 3.52}, "neighbours": {"Ac": "3 Sn at 3.33 Å and 3 At at 3.52 Å", "Sn": "6 Ac at 3.33 Å [octahedron]", "At": "3 Ac at 3.52 Å"}, "lowest_mixture_of_other_formulas": [{"formula": "AcAt3", "space_group": "Cmcm", "share_of_atoms": 0.533, "formation_energy_eV_per_atom": -1.55, "structure_is_by_analogy": true}, {"formula": "Ac4Sn3", "space_group": "I-43d", "share_of_atoms": 0.467, "formation_energy_eV_per_atom": -0.882, "structure_is_by_analogy": true}], "energy_above_that_mixture_meV_per_atom": -30}, "notes_on_the_results": {"notes": ["With a gap as narrow as this crystal's, r²SCAN+rVV10 can put the wrong valley lowest, as it does in Ge.", "The strongest bonds, judged by their lengths, form layers, and the shortest contact between those is At–At at 4.33 Å.", "The formation energy is relative to fcc Ac, grey Sn and solid At₂ (a calculated form, as the solid has never been made).", "The relaxed crystal is itself among the listed phases, one built by analogy with a form of Ac₂SnI₂.", "Astatine and actinium have no stable isotopes, so this crystal is radioactive.", "No moments survive from a start with parallel spins.", "The band gap is indirect, from Γ to the zone-boundary point k = (0, 0.5, 1). The least direct gap lies at the zone-boundary point k = (0.5, 0, 0.5). Here k is in the reciprocal axes of the conventional cell.", "At its size, the gap in r²SCAN+rVV10 is typically 20 to 40% too narrow, by our tests, and can be under half the real one."]}, "run_times": {"relaxation_and_ground_state": ["The learned potential PET-MAD, first guess at the structure, which DFT may not use (5 atoms): 18 s on 4 vCPUs (AMD EPYC).", "Our DFT code, r²SCAN+rVV10 single point, 3 runs (5 atoms): from 29 s (50 k-points) to 38 s (256 k-points) on 4 vCPUs (Intel Xeon), summing to 98 s.", "Our DFT code, r²SCAN+rVV10 relaxation (5 atoms, 100 k-points, 21 steps): 7.8 min on 4 vCPUs (Intel Xeon).", "Our DFT code, r²SCAN+rVV10 relaxation (5 atoms, 242 k-points, 2 steps): 33 s on 16 vCPUs (Intel Xeon).", "Our DFT code, r²SCAN+rVV10 single point with band energies, 4 runs (5 atoms, 100 k-points): from 30 s (bands at 12 k-points) to 68 s (bands at 81 k-points) on 4 vCPUs (Intel Xeon), summing to 2.9 min.", "Our DFT code, r²SCAN+rVV10+SOC single point with band energies (5 atoms, 50 k-points, bands at 9 k-points): 2.1 min on 4 vCPUs (Intel Xeon).", "Our DFT code, r²SCAN+rVV10+SOC single point with band energies (5 atoms, 50 k-points, with a search for the band edges over many further k-points): 2.5 min on 16 vCPUs (Intel Xeon).", "Together these used 1.8 vCPU-hours."]}}